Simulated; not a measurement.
{"formula": "Mg3Pd2AgIn3", "space_group": "P-62m", "property": "electric field gradients and quadrupole couplings", "method": {"name": "r²SCAN", "program": "our DFT code", "known_error": "In our tests on 74 crystals, 83 quadrupole couplings of various elements lay typically 10% from the measured ones, and within 25% four times in five, though small ones can be far off."}, "notes": ["The gradients are for atoms at rest. Vzz is the tensor's principal value of largest size. A coupling is the size of eQVzz/h, for the isotope's tabulated quadrupole moment Q (Stone, IAEA, INDC(NDS)-0833, 2021).", "Spin–orbit coupling is left out, which can move the gradients at and beside In. In our tests it moved some heavy elements' by next to nothing, and Bi's in Bi₂Se₃ by over half.", "The gradient at Pd is what is left of large parts that cancel. In our repeats of gradients over 0.3 × 10²¹ V/m² that passed our other checks, our DFT code's and VASP's sizes differed by over a quarter at 3 of 36 sites of Pd and 12 of 55 of Pt."], "caution": "Some of these results are doubtful; see the notes after them.", "values": {"sites": {"Mg": {"Vzz_1e21_V_per_m2": -0.59, "asymmetry": 0.89, "isotope": "25Mg", "quadrupole_coupling_size_MHz": 2.83, "highest_NQR_line_MHz": 0.762}, "Pd": {"Vzz_1e21_V_per_m2": 1.48, "asymmetry": 0.0, "isotope": "105Pd", "quadrupole_coupling_size_MHz": 23.6, "highest_NQR_line_MHz": 7.07}, "Ag": {"Vzz_1e21_V_per_m2": 4.69, "asymmetry": 0.0}, "In": {"Vzz_1e21_V_per_m2": 10.5, "asymmetry": 0.02, "Vzz_axis": "along c", "isotope": "115In", "quadrupole_coupling_size_MHz": 196, "highest_NQR_line_MHz": 32.6}}}, "structure": {"cell": {"a": 7.852, "c": 3.222}, "sites": [["Mg", "3f", 0.3811, 0, 0], ["Pd", "2d", "1/3", "2/3", 0.5], ["Ag", "1a", 0, 0, 0], ["In", "3g", 0.7007, 0, 0.5]], "relaxed_in": "r²SCAN", "starting_structure": "a calculated one from the Alexandria database"}, "ground_state": {"method": "r²SCAN", "program": "our DFT code", "energy_above_hull_meV_per_atom": 36, "magnetic_order": "none"}, "notes_on_the_results": {"notes": ["By Löwdin's projections, In's p orbital along the axis of Vzz holds 0.78 electrons, and the two across it 1.01 each on average. These counts move charge from anions to cations, so they compare only between sites with like neighbours, and to about 0.03 electron. In our tests such counts followed large changes of a gradient, but not always those of about 10%.", "At Mg, Pd and Ag, a coarser mesh of k-points may change the gradient by up to a quarter, or by 0.04 × 10²¹ V/m² where it is small.", "Where the asymmetry is near 1, Vzz's sign and axis say little."]}, "run_times": {"this_property": ["Our DFT code, r²SCAN single point with electric field gradients (9 atoms, 3,025 k-points): 20 s on 16 vCPUs (AMD EPYC).", "Our DFT code, r²SCAN single point with electric field gradients (9 atoms, 1,280 k-points): 41 s on 4 vCPUs (AMD EPYC).", "Our DFT code, r²SCAN single point (9 atoms, 735 k-points): 34 s on 4 vCPUs (AMD EPYC).", "Together these used 10 vCPU-minutes."]}}